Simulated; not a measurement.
{"formula": "SrErCuS3", "space_group": "Cmcm", "property": "electric field gradients and quadrupole couplings", "method": {"name": "r²SCAN", "program": "our DFT code", "known_error": "In our tests on 74 crystals, 83 quadrupole couplings of various elements lay typically 10% from the measured ones, and within 25% four times in five, though small ones can be far off."}, "notes": ["The gradients are for atoms at rest. Vzz is the tensor's principal value of largest size. A coupling is the size of eQVzz/h, for the isotope's tabulated quadrupole moment Q (Stone, IAEA, INDC(NDS)-0833, 2021). A site's number counts its element's sites in the structure's order.", "Any hyperfine field from the 4f moments of Er is left out.", "The remaining notes are on the crystal's structure and ground state.", "Er is calculated as trivalent, with its 4f electrons held in the core, so their moment and levels are left out. Its PAW file is pslibrary's, regenerated with an added f projector that was set by agreement with VASP.", "r²SCAN puts Cu's and Ag's filled d levels too high, so such a compound's gap is typically 0.6 to 1.1 eV too narrow, and can close."], "caution": "Some of these results are doubtful; see the notes after them.", "values": {"sites": {"Sr": {"Vzz_1e21_V_per_m2": 2.28, "asymmetry": 0.65, "isotope": "87Sr", "quadrupole_coupling_size_MHz": 16.8, "highest_NQR_line_MHz": 2.71}, "Er": {"Vzz_1e21_V_per_m2": null}, "Cu": {"Vzz_1e21_V_per_m2": 1.24, "asymmetry": 0.9, "Vzz_axis": "along a", "isotope": "63Cu", "quadrupole_coupling_size_MHz": 6.58, "highest_NQR_line_MHz": 3.7}, "S1": {"Vzz_1e21_V_per_m2": -3.84, "asymmetry": 0.99, "isotope": "33S", "quadrupole_coupling_size_MHz": 6.45, "highest_NQR_line_MHz": 3.72}, "S2": {"Vzz_1e21_V_per_m2": 4.16, "asymmetry": 0.02, "isotope": "33S", "quadrupole_coupling_size_MHz": 6.97, "highest_NQR_line_MHz": 3.49}}}, "structure": {"cell": {"a": 3.91, "b": 12.998, "c": 10.105}, "sites": [["Sr", "4c", 0, 0.2517, 0.25], ["Er", "4a", 0, 0, 0], ["Cu", "4c", 0, 0.5277, 0.25], ["S", "4c", 0, 0.9249, 0.25], ["S", "8f", 0, 0.3646, 0.5675]], "relaxed_in": "r²SCAN", "starting_structure": "a measured one from the Crystallography Open Database"}, "ground_state": {"method": "r²SCAN", "program": "our DFT code", "energy_above_hull_meV_per_atom": 0, "magnetic_order_without_4f_moments": "none"}, "notes_on_the_results": {"notes": ["In 10²¹ V/m², Vzz comes out as −2.46 (asymmetry 0.21) at Er. That isn't given as a value, since the 4f electrons are frozen as a round shell, which leaves out their own gradient.", "By Löwdin's projections, Cu's d orbitals hold 9.77 electrons, and dxy + dx²−y² − (dxz + dyz)/2 − dz² is −0.01, with z along the axis of Vzz. These counts move charge from anions to cations, so they compare only between sites with like neighbours, and to about 0.03 electron. A positive imbalance makes Vzz more positive, but uneven p orbitals, which aren't counted, often outweigh it.", "Where the asymmetry is near 1, Vzz's sign and axis say little."]}, "run_times": {"this_property": ["Our DFT code, r²SCAN single point with electric field gradients (12 atoms, 180 k-points): 19 s on 4 vCPUs (AMD EPYC).", "Our DFT code, r²SCAN single point (12 atoms, 180 k-points): 22 s on 4 vCPUs (AMD EPYC).", "Together these used 2.7 vCPU-minutes."]}}